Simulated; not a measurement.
{"formula": "MnV2O6", "space_group": "C2/m", "property": "Raman spectrum", "method": {"name": "harmonic modes at Γ, from force constants by displacements in r²SCAN+U, and Raman tensors by perturbation theory in PBEsol, with Placzek's formula for a powder's areas at 532 nm and 300 K, off resonance", "program": "The DFT code, with our own scripts for the modes, their symmetries and their areas", "known_error": "In our tests on 11 magnets with a gap, ten of them with a U, half of 62 measured Raman lines were met within 1.2%, and nine in ten within 3.8%."}, "notes": ["Strongest means of largest area. Widths aren't calculated, and a narrow line may stand taller.", "At third order the DFT code takes a magnet only in a GGA without a U, whose gap is usually far too narrow, and the response may then be several times too large. So the lines' areas, the permittivity and any longitudinal frequency are unsettled, and nothing that rests on them counts as a value.", "Only a few kinds of bond are examined in naming a mode's motion, so it may also stretch others.", "Scattering by magnons is left out.", "The remaining notes are on the crystal's structure and ground state.", "In our tests on oxides of divalent Mn or Ni, the gap in r²SCAN with a U was mostly too narrow, by up to 1.8 eV.", "r²SCAN+U can choose the wrong magnetic order, or give one to a crystal that really has none."], "caution": "Some of these results are doubtful; see the notes after them.", "values": {"lines_allowed_by_symmetry": 12, "strongest_line_cm-1": null, "strongest_line_percent_of_area": null, "strongest_line_efficiency_1e-9_per_cm_per_sr": null, "total_efficiency_1e-9_per_cm_per_sr": null, "lines": [{"frequency_cm-1": 159, "symmetry": "Ag", "area_percent_of_strongest": null, "kinetic_energy_and_motion": "V 56%, O 44%"}, {"frequency_cm-1": 178, "symmetry": "Bg", "area_percent_of_strongest": null, "kinetic_energy_and_motion": "V 80%, O 20%"}, {"frequency_cm-1": 217, "symmetry": "Ag", "area_percent_of_strongest": null, "kinetic_energy_and_motion": "O 76%, V 24%"}, {"frequency_cm-1": 265, "symmetry": "Bg", "area_percent_of_strongest": null, "kinetic_energy_and_motion": "O 99%"}, {"frequency_cm-1": 286, "symmetry": "Ag", "area_percent_of_strongest": null, "kinetic_energy_and_motion": "O 80%, V 20%"}, {"frequency_cm-1": 312, "symmetry": "Bg", "area_percent_of_strongest": null, "kinetic_energy_and_motion": "O 83%, V 17%"}, {"frequency_cm-1": 345, "symmetry": "Ag", "area_percent_of_strongest": null, "kinetic_energy_and_motion": "O 70%, V 30%"}, {"frequency_cm-1": 446, "symmetry": "Ag", "area_percent_of_strongest": null, "kinetic_energy_and_motion": "O 88%"}, {"frequency_cm-1": 512, "symmetry": "Ag", "area_percent_of_strongest": null, "kinetic_energy_and_motion": "O 91%"}, {"frequency_cm-1": 713, "symmetry": "Bg", "area_percent_of_strongest": null, "kinetic_energy_and_motion": "O 97%; stretches V–O"}, {"frequency_cm-1": 811, "symmetry": "Ag", "area_percent_of_strongest": null, "kinetic_energy_and_motion": "O 69%, V 31%; stretches V–O"}, {"frequency_cm-1": 874, "symmetry": "Ag", "area_percent_of_strongest": null, "kinetic_energy_and_motion": "O 83%, V 17%; stretches V–O"}], "optical_modes_by_where_symmetry_allows_them": {"Raman": "8Ag + 4Bg", "infrared": "4Au + 8Bu"}, "mean_electronic_permittivity_in_PBEsol": null}, "structure": {"cell": {"a": 9.326, "b": 3.505, "c": 6.743, "beta": 112.81}, "sites": [["Mn", "2a", 0, 0, 0], ["V", "4i", 0.1894, 0, 0.6487], ["O", "4i", 0.0332, 0, 0.7129], ["O", "4i", 0.3061, 0, 0.4348], ["O", "4i", 0.344, 0, 0.8838]], "relaxed_in": "r²SCAN+U (U = 1.7 eV on Mn and 1 eV on V)", "starting_structure": "a measured one from the Crystallography Open Database"}, "ground_state": {"method": "r²SCAN+U", "program": "dft", "energy_above_hull_meV_per_atom": 0, "magnetic_order": "ferromagnetic", "kind_of_order_is_decided_in_this_method": false}, "notes_on_the_results": {"notes": ["By the unsettled areas, the line of largest area, at 874 cm⁻¹ and of symmetry Ag, has an efficiency of 47781 × 10⁻⁹ per cm and steradian, and 68% of the area of all the lines. Together, they have 70711 × 10⁻⁹ per cm and steradian.", "In the vibration at 874 cm⁻¹, with the largest move of an atom taken as 0.1 Å, the first-order changes of length include −0.01 to +0.12 Å for V–O (1.67 to 1.85 Å long, and changing most at 1.68) and −0.07 to −0.05 Å for Mn–O (2.08 to 2.22 Å long, and changing most at 2.08).", "For the three strongest lines by the unsettled areas, the sites with at least 15% of the kinetic energy are: O3 (49%), O1 (34%) and V (17%) in the Ag line at 874 cm⁻¹; O3 (79%) and V (17%) in the Bg line at 312 cm⁻¹; O3 (30%), V (30%), O2 (24%) and O1 (16%) in the Ag line at 345 cm⁻¹. An element's sites are numbered in the structure's order.", "With a least direct gap of only 0.80 eV in PBEsol, the Raman strengths are rough, and in our test a gap of 1.2 eV gave ZnO the wrong strongest line. They grow fast as a gap narrows, so any error in the gap shows in them, and a laser of 2.33 eV that is near the real gap, or above it, gives other strengths, by resonance.", "A separate calculation of its harmonic spectrum, by frozen waves, found no imaginary mode at its own wavevectors.", "The remaining notes are on the crystal's structure and ground state.", "The magnetic order is undecided, since the lowest states are too close to rank with confidence.", "The gap depends on the order: in r²SCAN+U and on the same k-points, another state, with opposed spins and no net moment, has a gap that is 0.28 eV wider."]}, "run_times": {"this_property": ["r²SCAN+U finite-difference Γ-point phonons with their ground state (9 atoms, 240 k-points, spin-polarised): 3.9 min on 16 vCPUs (AMD EPYC).", "PBEsol single point, 3 runs (9 atoms, spin-polarised): from 5 s (108 k-points) to 27 s (450 k-points) on 4 vCPUs, summing to 43 s.", "PBEsol DFPT Raman tensors and χ⁽²⁾ with their ground state (9 atoms, 196 k-points, 1,568-point k-mesh for the field's response in a reduced basis, spin-polarised): 45 min on 16 vCPUs (AMD EPYC).", "PBEsol single point with band energies (9 atoms, 450 k-points, bands at 317 k-points, spin-polarised): 46 s on 16 vCPUs (Intel Xeon).", "PBEsol single point with band energies (9 atoms, 450 k-points, bands at 10 k-points, spin-polarised): 26 s on 4 vCPUs (Intel Xeon).", "Together these used 13 vCPU-hours."]}}